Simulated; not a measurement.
{"formula": "NICl", "space_group": "P2_1/c", "property": "electric field gradients and quadrupole couplings", "method": {"name": "r²SCAN+rVV10", "program": "dft", "known_error": "In our tests on 74 crystals, 83 quadrupole couplings of various elements lay typically 10% from the measured ones, and within 25% four times in five, though small ones can be far off."}, "notes": ["The gradients are for atoms at rest. Vzz is the tensor's principal value of largest size. A coupling is the size of eQVzz/h, for the isotope's tabulated quadrupole moment Q (Stone, IAEA, INDC(NDS)-0833, 2021).", "Spin–orbit coupling is left out, which can move the gradients at and beside I. In our tests it moved some heavy elements' by next to nothing, and Bi's in Bi₂Se₃ by over half.", "The remaining notes are on the crystal's structure and ground state.", "The gap of a halide in r²SCAN+rVV10 is typically 25 to 35% too narrow, by our tests."], "values": {"sites": {"N": {"Vzz_1e21_V_per_m2": -11.5, "asymmetry": 0.0, "isotope": "14N", "quadrupole_coupling_size_MHz": 5.67, "highest_NQR_line_MHz": 4.26}, "I": {"Vzz_1e21_V_per_m2": 186, "asymmetry": 0.08, "isotope": "127I", "quadrupole_coupling_size_MHz": 3090, "highest_NQR_line_MHz": 926}, "Cl": {"Vzz_1e21_V_per_m2": -22.0, "asymmetry": 0.7, "Vzz_axis": "at 89° to its shortest bond (to I)", "isotope": "35Cl", "quadrupole_coupling_size_MHz": 43.5, "highest_NQR_line_MHz": 23.5}}}, "structure": {"cell": {"a": 10.516, "b": 4.603, "c": 8.463, "beta": 111.75}, "sites": [["N", "4e", 0.003, 0.0953, 0.4629], ["I", "4e", 0.3231, 0.7483, 0.4181], ["Cl", "4e", 0.325, 0.0675, 0.1691]], "relaxed_in": "r²SCAN+rVV10", "starting_structure": "a calculated one from the Alexandria database"}, "ground_state": {"method": "r²SCAN+rVV10", "program": "dft", "energy_above_hull_meV_per_atom": 37, "magnetic_order": "none"}, "notes_on_the_results": {"notes": ["By Löwdin's projections, Cl's p orbital along the axis of Vzz holds 1.99 electrons, and the two across it 1.62 each on average. These counts move charge from anions to cations, so they compare only between sites with like neighbours, and to about 0.03 electron. In our tests such counts followed large changes of a gradient, but not always those of about 10%."]}, "run_times": {"this_property": ["r²SCAN+rVV10 single point with electric field gradients (12 atoms, 96 k-points): 11 s on 16 vCPUs (Intel Xeon).", "r²SCAN+rVV10 single point (12 atoms, 96 k-points): 15 s on 16 vCPUs (Intel Xeon).", "Together these used 6.9 vCPU-minutes."]}}